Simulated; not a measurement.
{"formula": "CaCl2", "space_group": "P4_2/mnm", "property": "electronic permittivity and Born charges", "method": {"name": "HSE06 perturbation theory, with the ions held, on the structure from r²SCAN+rVV10", "program": "dft", "known_error": "In our tests of HSE06 on 19 crystals without moments, the electronic permittivity was typically 2% from the measured one, and at worst 35% too low."}, "notes": ["The indices and the reflectance, at normal incidence, hold well below the gap and above the vibrations, and the polarisability is by Clausius and Mossotti's relation. A single permittivity is a mean over directions, and the single index and the reflectance follow from the mean electronic permittivity. The principal indices are listed lowest first, and the birefringence is their spread.", "Tensors have x along a and y in the plane of a and b, and a Born tensor is that of the atom at its site's listed position, with a row for each direction of the field.", "The remaining notes are on the crystal's structure and ground state.", "A measured crystal that otherwise matches it is reported with a distortion to a lower symmetry, which the calculated one lacks.", "A real form can lie above another if it is made at high pressure or temperature. DFT can also misrank two forms, as r²SCAN puts rutile above anatase, and hcp Co above bcc.", "The gap of a halide in r²SCAN+rVV10 is typically 25 to 35% too narrow, by our tests."], "caution": "Some of these results are doubtful; see the notes after them.", "values": {"electronic_permittivity": 2.6, "refractive_index": 1.61, "principal_refractive_indices": [1.606, 1.606, 1.629], "birefringence": 0.023, "reflectance_below_the_gap": 0.055, "electronic_polarisability_Å3_per_formula_unit": 6.99, "electronic_permittivity_tensor": [[2.58, 0, 0], [0, 2.58, 0], [0, 0, 2.65]], "born_charges_e": [{"site": "Ca", "mean": 2.35, "tensor": [[2.28, 0.17, 0], [0.17, 2.28, 0], [0, 0, 2.5]]}, {"site": "Cl", "mean": -1.18, "tensor": [[-1.14, -0.5, 0], [-0.5, -1.14, 0], [0, 0, -1.25]]}]}, "measured": ["Measured on CaCl2 (hydrophilite, Pnnm): refractive index 1.605 (at 589 nm).", "Measured on CaCl2 (Pnnm): refractive index 1.52 (at 589 nm, 298 K)."], "structure": {"cell": {"a": 6.365, "c": 4.147}, "sites": [["Ca", "2a", 0, 0, 0], ["Cl", "4f", 0.3026, 0.3026, 0]], "relaxed_in": "r²SCAN+rVV10", "starting_structure": "a calculated one from the Materials Project"}, "ground_state": {"method": "r²SCAN+rVV10", "program": "dft", "energy_above_hull_meV_per_atom": 13, "magnetic_order": "none"}, "notes_on_the_results": {"notes": ["The structure's stability wasn't tested in HSE06. In r²SCAN+rVV10 a vibration at Γ is imaginary, at 28i cm⁻¹.", "The remaining notes are on the crystal's structure and ground state.", "The crystal lies 13 meV per atom above another structure of this formula, one built by analogy in space group Pbca."]}, "run_times": {"this_property": ["HSE06 single point (6 atoms, 16 k-points): 4 s on 16 vCPUs (AMD EPYC).", "HSE06 DFPT permittivity and Born charges with their ground state (6 atoms, 16 k-points, further k-points of its own for the field's response): 14 s on 16 vCPUs (AMD EPYC).", "Together these used 4.8 vCPU-minutes."]}}